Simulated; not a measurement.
{"formula": "OsAl2", "space_group": "I4/mmm", "property": "relaxed structure and ground state", "method": {"name": "LAK", "program": "VASP 6.6.1", "in_general": "The crystal is relaxed with density functional theory in VASP, a plane-wave PAW code, using LAK, a meta-GGA functional, with spin. DFT starts from a learned potential's guess (PET-MAD or PET-OMat) where that lies near the starting structure, and from the starting structure too where the guess goes far. A few collinear magnetic orders are tried wherever a moment survives, and the relaxation keeps the starting symmetry unless such an order lowers it. All this is at 0 K, for perfectly ordered crystals, without zero-point energy, spin–orbit coupling, a Hubbard U or long-range dispersion forces. VASP gives the energies, forces and stresses, and our own optimiser moves the atoms and the cell, with the stress corrected for the finite cutoff."}, "values": {"volume_Å3_per_atom": 13.92, "density_g_per_cm3": 9.71, "formation_energy_eV_per_atom": -0.676, "band_gap_eV": 0.66, "least_direct_gap_eV": 1.71, "magnetic_order": "none"}, "structure": {"cell": {"a": 3.169, "c": 8.316}, "sites": [["Os", "2a", 0, 0, 0], ["Al", "4e", 0, 0, 0.3385]], "relaxed_in": "LAK", "starting_structure": "a calculated one from the Materials Project", "before_relaxation": {"space_group": "I4/mmm", "cell": {"a": 3.155, "c": 8.303}, "sites": [["Os", "2a", 0, 0, 0], ["Al", "4e", 0, 0, 0.3387]]}}, "notes_on_the_results": {"notes": ["Relaxed OsAl₂: space group I4/mmm, 3 atoms in the primitive cell, 13.92 Å³ per atom, 9.71 g/cm³", "Neighbours: Os has 10 Al (8 at 2.61 and 2 at 2.81 Å) and 4 Os at 3.17 Å. Al has 5 Os (4 at 2.61 and 1 at 2.81 Å) and 5 Al (4 at 2.68 and 1 at 2.69 Å).", "Formation energy: −0.676 eV per atom, from hcp Os (space group P6_3/mmc) and fcc Al (space group Fm-3m).", "Magnetism: no moments survive from a start with parallel spins.", "Band gap (LAK): 0.66 eV, indirect, from a point near k = (0.22, 0.22, 0) to a point near k = (0.31, 0.31, 1). The least direct gap is 1.71 eV, at a point near k = (0.5, 0.37, 0.5). Here k is in the reciprocal axes of the conventional cell."]}, "run_times": {"this_calculation": ["VASP, LAK single point, 2 runs (3 atoms): 31 s (128 k-points, spin-polarised, light settings) and 33 s (512 k-points) on 4 vCPUs (AMD EPYC).", "The learned potential PET-OMat, finite-difference Hessian to precondition DFT's relaxation (3 atoms): 9 s on 4 vCPUs (AMD EPYC).", "VASP, LAK relaxation (3 atoms, 200 k-points, 4 steps): 70 s on 4 vCPUs (AMD EPYC).", "VASP, LAK single point with band energies (3 atoms, 512 k-points, bands at 384 k-points): 2.3 min on 4 vCPUs (AMD EPYC).", "Together these used 19 vCPU-minutes."]}}